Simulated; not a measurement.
{"formula": "C14H19N7", "space_group": "P-1", "property": "refractive index and optical absorption", "method": {"name": "r²SCAN+rVV10 by independent particles, moved to HSE06's gap, without excitons, local fields, phonons or spin–orbit coupling", "program": "dft", "known_error": "In our tests on three crystals of molecules or rare-gas atoms the refractive index was 6 to 9% too high, partly because their relaxed cells are denser than the measured ones."}, "notes": ["The onsets rest on HSE06's gap, which is too narrow in such crystals, and leave out excitons, which lower a real edge and so take back much of that error, or reverse it. In our two tests, that gap lay 0.3 and 0.4 eV above the measured edge of absorption.", "Coordinates of k are in the reciprocal axes of the conventional cell.", "The remaining notes are on the crystal's structure and ground state.", "In a crystal of molecules, the gap in r²SCAN+rVV10 was typically 35 to 45% narrower than by G₀W₀ in our tests."], "values": {"refractive_index_at_long_wavelengths": 1.67, "electronic_permittivity": 2.79, "refractive_index_at_589_nm": 1.7, "refractive_index_at_589_nm_by_polarisation": {"at 41° from b": 1.67, "at 33° from a": 1.7, "at 39° from c": 1.72}, "birefringence_at_long_wavelengths": 0.053, "birefringence_at_589_nm": 0.057, "abbe_number": 39, "onset_of_direct_absorption_at_1_per_μm_eV": 5.54, "onset_above_band_gap_eV": 0.07, "onset_of_direct_absorption_at_10_per_μm_eV": 5.65, "direct_absorption_at_589_nm_per_μm": 0, "efficiency_of_an_ideal_solar_cell_0.5_μm_thick_by_direct_absorption_percent": 0.0}, "structure": {"cell": {"a": 8.594, "b": 9.251, "c": 10.009, "alpha": 80.11, "beta": 66.04, "gamma": 87.67}, "sites": [["C", "2i", 0.0346, 0.454, 0.2189], ["C", "2i", 0.0842, 0.8552, 0.1107], ["C", "2i", 0.0887, 0.8044, 0.9872], ["C", "2i", 0.1617, 0.7514, 0.4314], ["C", "2i", 0.1824, 0.7235, 0.5783], ["C", "2i", 0.2019, 0.4419, 0.1221], ["C", "2i", 0.2367, 0.2932, 0.1527], ["C", "2i", 0.2626, 0.7892, 0.9021], ["C", "2i", 0.2874, 0.2997, 0.4726], ["C", "2i", 0.3097, 0.9159, 0.1971], ["C", "2i", 0.3186, 0.1489, 0.4828], ["C", "2i", 0.353, 0.1139, 0.6077], ["C", "2i", 0.3737, 0.2597, 0.79], ["C", "2i", 0.4423, 0.6896, 0.257], ["H", "2i", -0.0173, 0.784, 0.9608], ["H", "2i", 0.0198, 0.1139, 0.7943], ["H", "2i", 0.0488, 0.4544, 0.7609], ["H", "2i", 0.0672, 0.8357, 0.4382], ["H", "2i", 0.1105, 0.6513, 0.4158], ["H", "2i", 0.2305, 0.8243, 0.5932], ["H", "2i", 0.2222, 0.9982, 0.2492], ["H", "2i", 0.2539, 0.3704, 0.3911], ["H", "2i", 0.2699, 0.6353, 0.5808], ["H", "2i", 0.285, 0.5285, 0.0413], ["H", "2i", 0.2875, 0.3421, 0.8436], ["H", "2i", 0.315, 0.0759, 0.411], ["H", "2i", 0.3233, 0.7512, 0.7969], ["H", "2i", 0.3549, 0.2381, 0.1039], ["H", "2i", 0.3424, 0.1564, 0.8685], ["H", "2i", 0.3847, 0.0123, 0.6607], ["H", "2i", 0.4142, 0.5958, 0.3469], ["H", "2i", 0.4342, 0.9689, 0.1276], ["H", "2i", 0.4303, 0.6506, 0.1638], ["N", "2i", 0.0204, 0.6815, 0.7016], ["N", "2i", 0.1012, 0.2185, 0.2601], ["N", "2i", 0.2474, 0.8675, 0.0948], ["N", "2i", 0.3013, 0.3542, 0.5825], ["N", "2i", 0.3226, 0.8041, 0.3103], ["N", "2i", 0.3398, 0.2384, 0.6643], ["N", "2i", 0.359, 0.8276, 0.9673]], "relaxed_in": "r²SCAN+rVV10", "starting_structure": "a measured one from the Crystallography Open Database"}, "ground_state": {"method": "r²SCAN+rVV10", "program": "dft", "energy_above_hull_meV_per_atom": 235, "magnetic_order": "none"}, "notes_on_the_results": {"notes": ["Every transition is moved up by 1.04 eV, which makes the least direct gap 5.54 eV, as in HSE06. The band gap in HSE06 is 5.47 eV, and without phonons nothing is absorbed between the two.", "The transition across r²SCAN+rVV10's least direct gap, at a point near k = (0.59, 0.06, 0.31), is weak: its Kane energy 2|p|²/m is 0.47 eV, as a mean over polarisations. The first transition at that point whose mean Kane energy is 1 eV or more lies 0.89 eV higher.", "The polarisations' onsets lie close together: their spread, from where one reaches 1 per μm to where all do, is 0.08 eV.", "Up to 13 eV, the mean ε₂, smoothed by 0.1 eV, has peaks of 0.61 at 5.7 eV, 4.7 at 6.7 eV and 2.8 at 8.0 eV."]}, "run_times": {"this_property": ["HSE06 single point with band energies (80 atoms, 8 k-points, bands at 5 k-points): 28 s on 32 vCPUs (Intel Xeon).", "r²SCAN+rVV10 single point with independent-particle optics (80 atoms, 36 k-points, 291 bands, k·p interpolation between the k-points): 77 s on 16 vCPUs (Intel Xeon).", "r²SCAN+rVV10 single point with independent-particle optics (80 atoms, 36 k-points, 1 k-point for the optics, 125 empty bands): 62 s on 16 vCPUs (Intel Xeon).", "Together these used 52 vCPU-minutes."]}}